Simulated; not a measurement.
{"material": "amorphous SiO₂/largely crystalline HfO₂ with an oxide layer of 50% Ga and 50% In, at 10.9×10¹⁴ cations/cm²", "family": "thinner and thicker dipole layers between amorphous silica and largely crystalline hafnia", "design": {"dopant": "In", "codopant": "Ga", "share": 50, "cations": 12}, "added_cations_1e14_per_cm2": {"Ga": 5.44, "In": 5.44}, "method": "Learned potentials made this structure. NEP89 quenched the two films, and PET-MAD relaxed them, and then, with every mass set to 25 u, melted the middle of the stack at 5000 K, held it at 3200 K for 4.5 ps, cooled it to 1400 K in 9 ps and then to 100 K, and relaxed it. r²SCAN at 500 eV (PAW, Γ point, dipole correction) then relaxed it for up to 12 steps, towards 0.12 eV/Å. Atoms tagged 0 stayed where the potentials put them, and those tagged 2 moved as one body. The undoped stacks' and crystalline oxides' values were calculated beforehand in the DFT code, with the same PAW files. A threshold shift is the vacuum step of a blank, which is the same stack with a layer of HfO₂, less this stack's. The blank's layer has as many cations as this one. What HSE06 adds to the blank is taken from a blank with eight. No cell was tested for whether bonds still join the silica to the hafnia.", "check_against_measurements": "At this dose the method failed its check. With La, Al and Y, mean shifts from the blank were 0.37 V off, where predicting no shift gives 0.29, though the three came out in the measured order. From the stack with no layer, which wasn't the check's zero, they were 0.20 V off. The measured values were interpolated or scaled from other doses, and the other elements and quantities are unchecked at this one. No measured shift was compared for Ga. No measured shift was compared for In.", "limits": "There is no silicon channel, gate metal or fixed charge, and the layer was put at the interface by hand. The potentials have no explicit long-range electrostatics. PET-MAD's energies favour large dipoles more than r²SCAN's do, so it probably exaggerates differences between layers. The slab's free faces can set its gap. The melt's height is fixed by an assumed volume for each oxide, which the added thickness mostly repeats.", "note": "This is one small glass. Its step scatters from glass to glass by 0.6 to 1.2 V, depending on the layer, so only the mean of many is a prediction. A state's shares are as the DFT code divides it among the atoms, and another division would give other shares.", "zero_of_the_shifts": "The blank only adds HfO₂ to HfO₂, which should shift nothing, yet its vacuum step lies 0.41 ± 0.05 V from that of the stack with no layer, for an unknown cause. So the zero of these shifts is unsure by about that much, and those from the blank were mostly more negative than the measured ones. This layer's mean shift is negative from the blank and positive from the stack with no layer, so the calculation doesn't show which way it moves a threshold.", "threshold_shift_of_all_cells_V": {"mean": -0.045, "standard_error": 0.074, "cells": 126, "mean_from_the_stack_with_no_layer": 0.359}, "r2SCAN": {"vacuum_step_hafnia_less_silica_eV": -1.993, "slab_gap_eV": 1.95, "highest_filled_state_shares": {"O": 0.95, "Si": 0.05, "Hf": 0.0, "In": 0.0, "Ga": 0.0}, "lowest_empty_state_shares": {"O": 0.49, "Si": 0.0, "Hf": 0.1, "In": 0.4, "Ga": 0.01}, "threshold_shift_V": 0.077, "largest_force_left_eV_per_angstrom": 0.082, "dopants": {"Ga": {"effective_coordination_number": 3.97, "oxygen_bond_angstrom": 1.859, "share_of_its_oxygens_on_Si": 0.3, "share_of_its_oxygens_on_Hf": 0.6}, "In": {"effective_coordination_number": 4.44, "oxygen_bond_angstrom": 2.118, "share_of_its_oxygens_on_Si": 0.45, "share_of_its_oxygens_on_Hf": 0.41}}, "Si_O_Si_bridges": 42, "oxygens_on_one_Si": 13, "O_O_bonds": 0}, "structure_from_the_learned_potentials": {"cell_angstrom": [10.5, 10.5, 30.0], "elements": "O Si Si Si O O O Si O O O Si Si O Si O Si Si Si O Si O O Si O O O Si Si O O O O O Si O O Si O O Si O O O O Si O O Si O O O O Si O Si O O O Si Si O O Si O O O O O O O O O O O O O O O Hf O O O Hf O O O Hf O O Hf O Hf O O O O Hf O O O Hf O O Hf O O Hf Hf Hf O O O Hf O Hf O O O O O Hf Hf Hf Hf O O O Hf Hf O O Hf O O O Hf Hf Hf O Hf O O O O O O O In O O O O In In O In O O Ga O Ga Ga O In O O O O O Ga In Ga Ga", "tags": "001111000001101110010001101001100011101001111100110101001111100011011110122121111112121212212111211222211221211221212212121221111222122211212221111111111111111111111111111111", "positions_angstrom": [[3.377, 3.662, 5.889], [4.443, 4.417, 6.873], [7.409, 6.902, 8.766], [3.797, 1.181, 11.903], [1.292, 6.602, 14.337], [2.421, 7.073, 11.217], [4.053, 10.207, 8.337], [3.452, 9.07, 7.334], [10.32, 10.194, 5.702], [0.429, 7.787, 6.985], [9.6, 4.135, 7.2], [6.757, 7.436, 11.429], [5.042, 0.465, 9.379], [0.727, 4.237, 5.245], [2.898, 6.974, 14.296], [3.954, 2.67, 11.329], [0.823, 7.074, 11.156], [1.226, 7.245, 8.334], [0.24, 4.218, 8.319], [3.687, 6.14, 13.146], [5.361, 7.169, 6.817], [0.87, 9.965, 8.157], [9.397, 2.346, 5.211], [7.895, 5.684, 16.113], [0.766, 1.232, 10.037], [4.699, 8.564, 6.43], [9.091, 0.013, 9.571], [9.644, 3.925, 5.613], [10.428, 0.563, 8.832], [10.366, 7.857, 12.189], [8.263, 8.278, 8.595], [4.219, 6.012, 6.75], [7.773, 5.666, 7.844], [6.551, 6.678, 5.825], [0.766, 1.346, 11.67], [5.163, 2.037, 9.25], [10.049, 3.787, 9.695], [0.819, 9.331, 6.657], [6.223, 3.899, 10.647], [2.749, 7.837, 8.172], [1.814, 3.294, 6.091], [7.503, 8.918, 11.034], [10.14, 0.527, 12.419], [5.672, 7.783, 17.869], [6.389, 4.081, 13.406], [3.862, 6.316, 11.537], [6.019, 4.172, 6.48], [0.948, 5.666, 8.43], [7.82, 9.543, 9.521], [6.498, 10.293, 9.072], [9.992, 1.498, 7.579], [0.178, 5.545, 11.559], [1.41, 1.772, 5.681], [4.679, 3.537, 9.996], [2.364, 9.515, 6.206], [7.235, 5.285, 6.335], [7.372, 7.09, 12.858], [2.23, 0.902, 12.223], [0.49, 7.708, 9.713], [10.072, 4.035, 11.277], [6.996, 3.495, 11.997], [4.112, 3.984, 8.397], [5.928, 7.349, 8.345], [10.37, 1.303, 5.997], [7.448, 6.464, 10.316], [0.488, 2.937, 11.989], [1.483, 3.366, 7.689], [4.492, 0.108, 10.895], [5.148, 7.361, 11.358], [8.579, 4.169, 11.951], [3.994, 5.026, 10.63], [8.346, 4.826, 5.218], [3.33, 8.775, 17.308], [3.461, 5.323, 22.971], [10.46, 0.072, 22.968], [8.658, 1.036, 21.259], [6.96, 7.85, 22.781], [6.915, 1.753, 15.104], [5.254, 1.165, 21.109], [3.323, 5.464, 20.188], [5.458, 6.041, 21.183], [2.198, 3.711, 20.368], [6.311, 1.063, 17.981], [10.461, 3.849, 24.357], [1.123, 9.377, 19.834], [8.709, 2.556, 24.728], [1.597, 3.274, 16.754], [1.711, 1.186, 23.251], [0.371, 8.636, 17.215], [5.21, 7.808, 24.736], [3.461, 3.848, 24.353], [4.63, 5.25, 18.428], [5.212, 1.185, 23.251], [9.057, 2.21, 17.011], [2.307, 6.136, 18.582], [0.858, 1.093, 18.376], [3.459, 2.597, 22.767], [6.152, 7.415, 19.777], [8.866, 0.032, 19.127], [1.714, 4.996, 24.787], [3.461, 0.07, 22.965], [8.711, 6.441, 23.268], [1.71, 2.555, 24.721], [6.706, 6.582, 15.564], [0.073, 2.951, 17.927], [8.711, 10.252, 24.785], [10.462, 5.325, 22.975], [6.759, 4.311, 21.041], [10.46, 9.105, 24.363], [1.815, 9.901, 17.96], [9.147, 5.361, 15.08], [5.211, 2.554, 24.723], [10.453, 2.601, 22.77], [5.684, 3.604, 18.216], [5.211, 4.994, 24.786], [0.281, 4.384, 20.911], [10.452, 7.852, 22.782], [8.708, 7.809, 24.743], [1.871, 1.035, 21.163], [6.959, 2.598, 22.768], [6.95, 5.331, 19.215], [8.71, 1.188, 23.253], [7.07, 0.815, 20.038], [5.213, 6.437, 23.264], [6.962, 3.848, 24.356], [1.599, 6.033, 21.2], [6.197, 9.474, 19.675], [3.946, 2.468, 18.45], [5.101, 9.787, 17.865], [3.461, 9.104, 24.36], [6.963, 5.324, 22.973], [1.712, 10.251, 24.782], [10.454, 0.658, 20.303], [5.21, 10.25, 24.782], [1.708, 7.809, 24.735], [8.713, 4.996, 24.789], [3.766, 6.81, 17.494], [3.535, 2.074, 20.389], [6.961, 9.103, 24.362], [10.282, 2.628, 19.991], [1.711, 6.438, 23.265], [6.962, 0.07, 22.968], [3.458, 7.848, 22.779], [8.753, 5.123, 21.116], [4.794, 3.262, 16.246], [8.806, 6.504, 17.268], [5.363, 9.733, 15.795], [7.897, 9.706, 16.623], [9.228, 6.269, 13.211], [9.179, 8.105, 14.552], [7.099, 1.884, 12.115], [8.263, 7.58, 19.66], [7.232, 9.836, 13.545], [7.034, 8.503, 15.084], [2.969, 9.149, 20.881], [3.55, 10.487, 19.232], [9.101, 9.398, 12.792], [4.83, 3.762, 20.465], [3.505, 6.361, 15.661], [6.207, 3.485, 15.086], [4.013, 7.616, 19.964], [3.174, 2.431, 16.713], [6.445, 0.941, 13.493], [7.091, 2.832, 19.65], [8.964, 8.771, 18.11], [10.271, 4.855, 18.937], [7.126, 4.295, 16.598], [2.959, 0.616, 16.269], [3.088, 8.598, 14.198], [4.511, 0.831, 13.435], [7.713, 1.053, 16.663], [0.045, 7.127, 15.83], [8.75, 5.841, 19.173], [3.808, 10.114, 14.873]]}, "structure_after_r2SCAN": {"cell_angstrom": [10.5, 10.5, 30.0], "elements": "O Si Si Si O O O Si O O O Si Si O Si O Si Si Si O Si O O Si O O O Si Si O O O O O Si O O Si O O Si O O O O Si O O Si O O O O Si O Si O O O Si Si O O Si O O O O O O O O O O O O O O O Hf O O O Hf O O O Hf O O Hf O Hf O O O O Hf O O O Hf O O Hf O O Hf Hf Hf O O O Hf O Hf O O O O O Hf Hf Hf Hf O O O Hf Hf O O Hf O O O Hf Hf Hf O Hf O O O O O O O In O O O O In In O In O O Ga O Ga Ga O In O O O O O Ga In Ga Ga", "tags": "001111000001101110010001101001100011101001111100110101001111100011011110122121111112121212212111211222211221211221212212121221111222122211212221111111111111111111111111111111", "positions_angstrom": [[3.377, 3.662, 5.889], [4.443, 4.417, 6.873], [7.417, 6.918, 8.749], [3.882, 1.253, 11.867], [1.518, 6.787, 14.196], [2.412, 7.137, 11.234], [4.053, 10.207, 8.337], [3.452, 9.07, 7.334], [10.32, 10.194, 5.702], [0.429, 7.787, 6.985], [9.6, 4.135, 7.2], [6.685, 7.552, 11.353], [5.066, 0.504, 9.326], [0.727, 4.237, 5.245], [3.111, 7.121, 14.227], [4.003, 2.744, 11.296], [0.818, 7.057, 11.136], [1.226, 7.245, 8.334], [0.24, 4.218, 8.319], [3.893, 6.288, 13.076], [5.361, 7.169, 6.817], [0.87, 9.965, 8.157], [9.397, 2.346, 5.211], [8.15, 5.758, 16.041], [0.784, 1.217, 10.04], [4.699, 8.564, 6.43], [9.099, 0.021, 9.584], [9.644, 3.925, 5.613], [10.428, 0.563, 8.832], [10.216, 7.766, 12.095], [8.262, 8.298, 8.553], [4.219, 6.012, 6.75], [7.773, 5.666, 7.844], [6.551, 6.678, 5.825], [0.835, 1.346, 11.667], [5.203, 2.075, 9.227], [10.064, 3.746, 9.686], [0.819, 9.331, 6.657], [6.257, 3.981, 10.586], [2.749, 7.837, 8.172], [1.814, 3.294, 6.091], [7.463, 9.001, 10.971], [10.288, 0.477, 12.472], [6.022, 7.93, 17.736], [6.505, 4.207, 13.338], [3.882, 6.414, 11.456], [6.019, 4.172, 6.48], [0.948, 5.666, 8.43], [7.813, 9.58, 9.45], [6.515, 10.344, 8.967], [9.992, 1.498, 7.579], [0.312, 5.508, 11.495], [1.41, 1.772, 5.681], [4.708, 3.588, 9.964], [2.364, 9.515, 6.206], [7.235, 5.285, 6.335], [7.198, 7.211, 12.827], [2.324, 0.96, 12.194], [0.492, 7.721, 9.702], [10.152, 4.045, 11.253], [7.05, 3.587, 11.921], [4.112, 3.984, 8.397], [5.928, 7.349, 8.345], [10.37, 1.303, 5.997], [7.46, 6.54, 10.322], [0.496, 2.92, 12.001], [1.483, 3.366, 7.689], [4.567, 0.172, 10.868], [5.096, 7.508, 11.153], [8.635, 4.288, 11.888], [4.019, 5.098, 10.592], [8.346, 4.826, 5.218], [3.658, 8.874, 17.321], [3.946, 5.402, 22.906], [10.945, 0.151, 22.903], [9.115, 1.1, 21.187], [7.445, 7.929, 22.716], [7.134, 1.892, 15.023], [5.707, 1.26, 21.037], [3.796, 5.551, 20.138], [5.933, 6.136, 21.111], [2.658, 3.802, 20.406], [6.63, 1.258, 17.927], [10.946, 3.928, 24.292], [1.499, 9.477, 19.651], [9.194, 2.634, 24.663], [1.877, 3.413, 16.669], [2.196, 1.265, 23.186], [0.634, 8.834, 16.971], [5.695, 7.887, 24.671], [3.946, 3.927, 24.288], [5.151, 5.472, 18.396], [5.698, 1.264, 23.186], [9.377, 2.291, 16.912], [2.751, 6.147, 18.552], [1.24, 1.235, 18.292], [3.944, 2.676, 22.702], [6.543, 7.485, 19.611], [9.281, 0.194, 18.999], [2.2, 5.074, 24.722], [3.946, 0.149, 22.9], [9.196, 6.52, 23.203], [2.195, 2.634, 24.656], [6.916, 6.641, 15.563], [0.385, 3.049, 17.842], [9.196, 10.331, 24.72], [10.947, 5.404, 22.91], [7.257, 4.439, 20.957], [10.945, 9.184, 24.298], [2.104, 10.016, 17.752], [9.282, 5.425, 14.892], [5.696, 2.633, 24.658], [10.938, 2.68, 22.705], [6.052, 3.702, 18.189], [5.696, 5.073, 24.721], [0.745, 4.511, 20.829], [10.937, 7.931, 22.717], [9.193, 7.888, 24.678], [2.33, 1.052, 21.089], [7.444, 2.677, 22.703], [7.435, 5.435, 19.142], [9.195, 1.267, 23.188], [7.511, 0.922, 19.971], [5.698, 6.516, 23.199], [7.447, 3.926, 24.291], [2.067, 6.147, 21.136], [6.639, 9.573, 19.552], [4.247, 2.656, 18.392], [5.469, 9.932, 17.81], [3.946, 9.182, 24.295], [7.448, 5.402, 22.908], [2.197, 10.33, 24.717], [10.886, 0.763, 20.199], [5.695, 10.329, 24.718], [2.193, 7.888, 24.67], [9.198, 5.075, 24.724], [4.117, 6.904, 17.409], [3.971, 2.148, 20.324], [7.446, 9.182, 24.297], [10.733, 2.746, 19.938], [2.196, 6.517, 23.2], [7.447, 0.149, 22.903], [3.944, 7.927, 22.714], [9.218, 5.302, 21.062], [5.056, 3.428, 16.214], [9.158, 6.561, 17.119], [5.554, 9.911, 15.728], [8.024, 9.838, 16.586], [8.994, 6.252, 13.039], [9.19, 8.195, 14.443], [7.198, 1.988, 12.046], [8.67, 7.713, 19.506], [7.285, 9.931, 13.485], [7.132, 8.594, 15.051], [3.346, 9.276, 20.707], [3.966, 10.659, 19.137], [9.096, 9.431, 12.656], [5.304, 3.856, 20.334], [3.703, 6.498, 15.594], [6.431, 3.624, 15.033], [4.444, 7.729, 19.908], [3.456, 2.584, 16.669], [6.573, 1.06, 13.451], [7.547, 2.933, 19.598], [9.268, 8.948, 17.96], [10.689, 4.961, 18.861], [7.424, 4.356, 16.544], [3.167, 0.759, 16.202], [3.319, 8.744, 14.15], [4.636, 0.971, 13.386], [7.981, 1.206, 16.558], [0.183, 7.311, 15.566], [9.211, 5.993, 19.064], [4.0, 10.269, 14.807]]}, "run_times": ["melt and quench of 2 cells with the learned potential PET-MAD, 64 runs (174 atoms): 2,272 to 5,808 s each on 4 vCPUs (AMD EPYC, Intel Xeon).", "r²SCAN relaxation, 127 runs (174 atoms): 98 to 1,355 s each on 16 vCPUs (AMD EPYC, Intel Xeon).", "HSE06 single point, 4 runs (174 atoms): 565 to 763 s each on 16 vCPUs (AMD EPYC)."]}